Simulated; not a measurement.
{"series": "Pd adatoms on Cu(100), with a pseudomorphic cap beneath them", "what_changes": "the cap", "about": "These values are gathered from the members' own records, and the series may have further members that aren't given here. A pair of members is compared in the methods that have both. The methods disagree on it if two put it in opposite orders, each by more than any stated margin, and it's otherwise too close to tell if one is within that margin. Signs are counted likewise. A percentage is null where the mean size is within the margin. Agreement between methods doesn't show that they're right.", "quantities": [{"quantity": "barrier for hopping, in the easiest direction, in eV", "methods_and_checks": [{"for": ["none"], "about": "Plane-wave PAW in the DFT code. Sites and paths were searched on a learned potential that was corrected to each member's first method, and were converged in every semilocal one, while any hybrid's values are single points. A barrier for hopping is the highest saddle on the lowest route that was found from the adatom's lowest site to a copy of it, less that site's energy. On flat faces, mostly of metals, r²SCAN+rVV10's barriers have a median error of 26% against 87 measurements, which misses our mark of 20%."}, {"for": ["2 Pd layers"], "about": "Plane-wave PAW in the DFT code. Sites and paths were searched on a learned potential that was corrected to each member's first method, and were converged in every semilocal one, while any hybrid's values are single points. A barrier for hopping is the highest saddle on the lowest route that was found from the adatom's lowest site to a copy of it, less that site's energy. On flat faces, mostly of metals, r²SCAN+rVV10's barriers have a median error of 26% against 87 measurements, which misses our mark of 20%. No strained, capped, alloyed or partly covered metal was among them."}], "members": [{"member": "none", "r²SCAN+rVV10": 0.742, "PBEsol": 0.762, "RPBE": 0.646}, {"member": "2 Pd layers", "note": "Its own record lists a doubt. In r²SCAN+rVV10, PBEsol and RPBE its slab has a lower, reconstructed top layer, from which any adsorption energy counts.", "r²SCAN+rVV10": 0.468, "PBEsol": 0.556, "RPBE": 0.453}], "agreement": {"margin": 0.02, "all methods": {"on_each_member's_sign": {"agree": 2, "disagree": 0}, "on_each_pair's_order": {"agree": 1, "disagree": 0}}, "PBEsol against r²SCAN+rVV10": {"on_each_member's_sign": {"agree": 2, "disagree": 0}, "on_each_pair's_order": {"agree": 1, "disagree": 0}, "mean_difference": 0.054, "mean_absolute_difference_as_percent_of_the_mean_size": 8.9, "mean_absolute_difference_in_changes_between_members_as_percent_of_their_mean_size": 24.8}, "RPBE against r²SCAN+rVV10": {"on_each_member's_sign": {"agree": 2, "disagree": 0}, "on_each_pair's_order": {"agree": 1, "disagree": 0}, "mean_difference": -0.0555, "mean_absolute_difference_as_percent_of_the_mean_size": 9.2, "mean_absolute_difference_in_changes_between_members_as_percent_of_their_mean_size": 29.6}}}, {"quantity": "adsorption energy, in eV", "methods_and_checks": ["Plane-wave PAW in the DFT code. Sites and paths were searched on a learned potential that was corrected to each member's first method, and were converged in every semilocal one, while any hybrid's values are single points. An adsorption energy is from the clean slab and the free atom, and is negative where the atom binds. Against 26 measured adsorption energies of metal atoms, nearly all on metals, r²SCAN+rVV10's median error is 26% (0.53 eV; always guessing the measured median gives 15%), and it binds too strongly in 21. That misses our mark of 10%."], "members": [{"member": "none", "r²SCAN+rVV10": -3.981, "PBEsol": -3.917, "RPBE": -2.867}, {"member": "1 Pd layer", "note": "Its own record lists a doubt. In r²SCAN+rVV10, PBEsol and RPBE its slab has a lower, reconstructed top layer, from which any adsorption energy counts.", "r²SCAN+rVV10": -3.399, "PBEsol": -3.42, "RPBE": -2.356}, {"member": "2 Pd layers", "note": "Its own record lists a doubt. In r²SCAN+rVV10, PBEsol and RPBE its slab has a lower, reconstructed top layer, from which any adsorption energy counts.", "r²SCAN+rVV10": -3.477, "PBEsol": -3.494, "RPBE": -2.429}], "agreement": {"margin": 0.02, "all methods": {"on_each_member's_sign": {"agree": 3, "disagree": 0}, "on_each_pair's_order": {"agree": 3, "disagree": 0}}, "PBEsol against r²SCAN+rVV10": {"on_each_member's_sign": {"agree": 3, "disagree": 0}, "on_each_pair's_order": {"agree": 3, "disagree": 0}, "mean_difference": 0.00867, "mean_absolute_difference_as_percent_of_the_mean_size": 0.9, "mean_absolute_difference_in_changes_between_members_as_percent_of_their_mean_size": 14.6}, "RPBE against r²SCAN+rVV10": {"on_each_member's_sign": {"agree": 3, "disagree": 0}, "on_each_pair's_order": {"agree": 3, "disagree": 0}, "mean_difference": 1.07, "mean_absolute_difference_as_percent_of_the_mean_size": 29.5, "mean_absolute_difference_in_changes_between_members_as_percent_of_their_mean_size": 12.2}}}]}